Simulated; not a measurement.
{"material": "CoSn₂", "family": "alloyed compounds of solder joints and wire bonds", "design": {"compound": "CoSn2", "pad_additive": "none", "pad_percent": 50, "solder_additive": "none", "solder_percent": 20}, "formula": "CoSn2", "started_from": "a measured structure of the plain compound (Annales de Chimie (Paris), page 175, 1969; Crystallography Open Database 1524261)", "space_group_of_that_start": "I4/mcm", "method": "r²SCAN, at 0 K, with the cell and atoms relaxed and without spin–orbit coupling", "check_against_measurements": {"summary": "For plain compounds the change of volume passed its check against diffraction, where differences between two missed by 1.6 percentage points (root mean square, 106 crystals), or 2.1 for those of Fe and Co (19). So did an additive's effect on it in alloys without Fe or Co, missing by 0.8 in 10 series. The heat was compared with calorimetry on 52 crystals, and on 11 additions, whose effects it missed by 3.7 kJ for each mole of atoms, against a bar of 2.5, and the energy above rivals is unchecked.", "properties": {"change of volume": {"bar": "missed, with an error in an additive's effect of 1.01 percentage points in alloys with Fe or Co, the only ones that missed, against a bar of 1 and 1.7 for predicting no change", "least_change_taken_as_resolved": "2.2 percentage points"}, "heat of reaction": {"bar": "missed, with an error in a change of 11 kJ for each mole of atoms, against a bar of 8 and 27 for predicting no change", "least_change_taken_as_resolved": "11.1 kJ/mol of atoms"}}}, "warnings": "The compound is in the lowest of the ordered structures that were tried, which isn't always the one that is known, and it may form only when hot or under pressure. Most measured compounds of Cu, Ni, Fe and Co give out more heat than is calculated, so a positive heat needn't mean that one doesn't form. The rivals are the elements and a list of binary compounds, calculated in the same way, with no solid solutions or ternary compounds. Phonons aren't tested.", "volume_change_on_forming_from_the_solid_elements_percent": -17.82, "heat_of_formation_kJ_per_mole_of_atoms": 2.48, "energy_above_its_rivals_kJ_per_mole_of_atoms": 3.26, "rivals_lowest_mixture_by_shares_of_the_atoms": {"Sn": 0.333, "CoSn": 0.667}, "largest_move_of_an_atom_on_relaxing_angstrom": 0.08, "largest_strain_of_the_cells_shape_percent": 0.3, "passes_the_test_of_stability": true, "test_of_stability": "On relaxing, no atom moves by over 0.6 Å and the cell's shape strains by at most 12%. The crystal also lies at most 5 kJ for each mole of atoms above its rivals, or, if the compound without additives already lies above its own rivals, at most 5 kJ more than that.", "volume_cubic_angstrom_per_atom": 18.011, "density_g_per_cm3": 9.107, "structure_before_relaxing": {"cell_angstrom": [[-3.1825, 3.1825, 2.7285], [3.1825, -3.1825, 2.7285], [3.1825, 3.1825, -2.7285]], "symbols": ["Co", "Co", "Sn", "Sn", "Sn", "Sn"], "fractional_positions": [[0.25, 0.25, 0.0], [0.75, 0.75, 0.0], [0.658, 0.158, 0.816], [0.342, 0.842, 0.184], [0.158, 0.342, 0.5], [0.842, 0.658, 0.5]]}, "structure_after_relaxing": {"cell_angstrom": [[-3.1538, 3.1538, 2.7162], [3.1538, -3.1538, 2.7162], [3.1538, 3.1538, -2.7162]], "symbols": ["Co", "Co", "Sn", "Sn", "Sn", "Sn"], "fractional_positions": [[0.25, 0.25, 0.0], [0.75, 0.75, 0.0], [0.66687, 0.16687, 0.83374], [0.33313, 0.83313, 0.16626], [0.16687, 0.33313, 0.5], [0.83313, 0.66687, 0.5]]}, "unused_percentage": "Where the design's additive is \"none\", nothing is added, and the percentage beside it has no effect.", "run_times": ["r²SCAN relaxation of the cell (6 atoms): 1,284 s on 4 vCPUs (AMD EPYC).", "r²SCAN relaxation of the cell (6 atoms): 33 s on 16 vCPUs (AMD EPYC).", "r²SCAN bands in the DFT code (6 atoms): 56 s on 16 vCPUs (Intel Xeon)."]}